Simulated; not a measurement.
{"formula": "Ca2Ir2Al3", "space_group": "C2/m", "property": "plasma frequency and Fermi velocity", "method": {"name": "r²SCAN", "program": "The DFT code and BoltzTraP2 26.3.1", "known_error": "In our tests on 28 metals, its plasma frequencies missed the measured ones by 13% in the median and were mostly too high, most of all in the magnets Fe and FeSn, at 1.7 and 2.6 times the measured."}, "notes": ["The sums over the Fermi surface are at 300 K, without spin–orbit coupling. The plasma frequency is Drude's, unscreened. All electrons are taken to have one mean free path λ, which isn't calculated. Correlations that make electrons heavier are left out."], "caution": "Some of these results are doubtful; see the notes after them.", "values": {"plasma_frequency_eV": 3.52, "rms_fermi_velocity_1e5_m_per_s": 4.39, "resistivity_times_mean_free_path_1e-16_ohm_m2": 19.0, "lowest_plasma_frequency_eV": 2.36, "highest_plasma_frequency_eV": 4.52, "resistivity_times_mean_free_path_along_best_axis_1e-16_ohm_m2": 12.9, "resistivity_times_mean_free_path_along_worst_axis_1e-16_ohm_m2": 35.3}, "structure": {"cell": {"a": 10.759, "b": 4.034, "c": 7.251, "beta": 117.67}, "sites": [["Ca", "4i", 0.3567, 0, 0.2265], ["Ir", "4i", 0.3729, 0, 0.7907], ["Al", "2a", 0, 0, 0], ["Al", "4i", 0.154, 0, 0.4369]], "relaxed_in": "r²SCAN", "starting_structure": "a calculated one from the Alexandria database"}, "ground_state": {"method": "r²SCAN", "program": "dft", "energy_above_hull_meV_per_atom": 4, "magnetic_order": "none"}, "notes_on_the_results": {"notes": ["The plasma frequency is 4.52 eV along b, 3.34 at 18° from the normal to the ab plane and 2.36 at 18° from a, with a root mean square of 3.52. On their own k-mesh, these sums have 0.49 states per eV and atom at the Fermi level.", "The resistivity times λ is 12.9 × 10⁻¹⁶ Ω m² along b, 19.2 at 22° from the normal to the ab plane and 35.3 at 3° from [10−1], with a harmonic mean of 19.0.", "A check of the slopes at some points suggests that the interpolation makes the plasma frequency about 3% too low."]}, "run_times": {"this_property": ["r²SCAN single point with band energies, 13 runs (7 atoms, 300 k-points): from 8 s (bands at 418 k-points) to 29 s (bands at 2,168 k-points) on 16 vCPUs (AMD EPYC), summing to 3.2 min.", "BoltzTraP2, band interpolation and Boltzmann transport, 4 runs (7 atoms, 5 bands): from 3 s (144 irreducible k-points) to 57 s (3,032 irreducible k-points) on 4 vCPUs (AMD EPYC), summing to 70 s.", "BoltzTraP2, band interpolation and Boltzmann transport (7 atoms, 5 bands, 8,672 irreducible k-points): 3.3 min on 32 vCPUs (Intel Xeon).", "Together these used 2.7 vCPU-hours."]}}